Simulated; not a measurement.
{"material": "amorphous SiO₂/largely crystalline HfO₂ with an oxide layer of 50% Nb and 50% Y", "family": "dipole layers between amorphous silica and largely crystalline hafnia", "design": {"dopant": "Nb", "codopant": "Y", "share": 50}, "added_cations_1e14_per_cm2": {"Nb": 3.63, "Y": 3.63}, "method": "Learned potentials made this structure. NEP89 quenched the two films, and PET-MAD relaxed them, and then, with every mass set to 25 u, melted the middle of the stack at 5000 K, held it at 3200 K for 4.5 ps, cooled it to 1400 K in 9 ps and then to 100 K, and relaxed it. r²SCAN at 500 eV (PAW, Γ point, dipole correction) then relaxed it for up to 12 steps, towards 0.12 eV/Å. Atoms tagged 0 stayed where the potentials put them, and those tagged 2 moved as one body. The undoped stacks' and crystalline oxides' values were calculated beforehand in the DFT code, with the same PAW files. A threshold shift is the vacuum step of a blank, which is the same stack with a layer of HfO₂, less this stack's.", "check_against_measurements": "This method missed its check: for six elements, differences between mean shifts were 0.32 V off, where 0.25 was allowed and predicting no change gives 0.44. That supports a large change's direction, and not its size. The other quantities are unchecked. No measured shift was compared for Nb. Measured with Y alone, in other stacks: −0.14 V for 0.1 nm of its oxide, and −0.22 V for 0.7 nm (Zheng et al., IEEE Transactions on Electron Devices, 2022).", "limits": "There is no silicon channel, gate metal or fixed charge, and the layer was put at the interface by hand. The potentials have no explicit long-range electrostatics. PET-MAD's energies favour large dipoles more than r²SCAN's do, so it probably exaggerates differences between layers. The slab's free faces can set its gap. The melt's height is fixed by an assumed volume for each oxide, which the added thickness mostly repeats.", "note": "This is one small glass. Its step scatters from glass to glass by 0.6 to 1.2 V, depending on the layer, so only the mean of many is a prediction. A state's shares are as the DFT code divides it among the atoms, and another division would give other shares.", "zero_of_the_shifts": "The blank only adds HfO₂ to HfO₂, which should shift nothing, yet its vacuum step lies 0.26 ± 0.05 V from that of the stack with no layer, for an unknown cause. So the zero of these shifts is unsure by about that much, and those from the blank were mostly more negative than the measured ones. This layer's mean shift is negative from the blank and positive from the stack with no layer, so the calculation doesn't show which way it moves a threshold.", "threshold_shift_of_all_cells_V": {"mean": -0.158, "standard_error": 0.061, "cells": 126, "mean_from_the_stack_with_no_layer": 0.104}, "left_out_of_the_mean_because": "the gap was under 0.2 eV", "r2SCAN": {"vacuum_step_hafnia_less_silica_eV": -2.765, "slab_gap_eV": 0.04, "highest_filled_state_shares": {"Si": 0.06, "O": 0.94, "Hf": 0.0, "Y": 0.0, "Nb": 0.0}, "lowest_empty_state_shares": {"Si": 0.0, "O": 0.34, "Hf": 0.05, "Y": 0.02, "Nb": 0.59}, "threshold_shift_V": 0.848, "largest_force_left_eV_per_angstrom": 0.154, "dopants": {"Nb": {"effective_coordination_number": 4.91, "oxygen_bond_angstrom": 1.937, "share_of_its_oxygens_on_Si": 0.39, "share_of_its_oxygens_on_Hf": 0.56}, "Y": {"effective_coordination_number": 5.85, "oxygen_bond_angstrom": 2.297, "share_of_its_oxygens_on_Si": 0.45, "share_of_its_oxygens_on_Hf": 0.55}}, "Si_O_Si_bridges": 41, "oxygens_on_one_Si": 14, "O_O_bonds": 0}, "structure_from_the_learned_potentials": {"cell_angstrom": [10.5, 10.5, 29.0], "elements": "Si Si O O Si O Si O O O O O Si O O O Si O O O O Si O O Si O O O O O Si O O O O O O Si O O Si O O O Si O O O O O O Si O Si O O O Si O Si Si O Si Si Si Si Si O Si O Si O O O O Hf O Hf O O Hf O O Hf Hf Hf O Hf Hf O Hf O O O O O O O O Hf Hf O O O Hf Hf O Hf O O O O O Hf O O Hf Hf O O O Hf O O O O O Hf O O O Hf Hf O O O O Hf Hf Hf O O O O O O O O O O O O Y O Nb Y O Nb O Y Nb O O Y O O O Nb", "tags": "111011001010100101001111001110011000111011100111001000000111101000000110222122221111121121111222212122212212221121122211112111211122212211212121111111111111111111111111", "positions_angstrom": [[0.34, 8.568, 10.4], [7.15, 6.971, 12.635], [9.614, 7.808, 9.691], [8.092, 8.083, 7.539], [0.337, 3.222, 8.779], [10.034, 9.49, 11.561], [3.524, 4.917, 7.565], [3.116, 3.634, 6.62], [1.271, 9.557, 9.493], [4.098, 6.416, 5.073], [4.777, 1.302, 12.067], [0.769, 2.7, 5.644], [8.826, 2.344, 13.499], [2.774, 8.664, 6.043], [2.64, 6.227, 7.206], [7.764, 1.644, 9.425], [5.498, 5.743, 5.705], [0.615, 4.724, 9.141], [1.29, 6.825, 5.117], [4.812, 10.078, 5.637], [1.347, 7.534, 11.151], [4.275, 4.854, 10.363], [6.551, 5.705, 13.391], [3.083, 0.891, 10.252], [6.309, 0.128, 5.831], [5.06, 5.32, 7.212], [3.542, 8.732, 10.451], [3.767, 6.095, 11.326], [3.335, 4.694, 9.108], [6.863, 2.955, 7.274], [2.055, 2.389, 6.6], [5.264, 1.916, 9.263], [7.41, 10.17, 13.263], [10.346, 6.828, 7.458], [1.585, 2.335, 8.158], [8.13, 5.674, 8.552], [9.882, 8.848, 18.021], [6.595, 2.666, 15.478], [4.842, 10.436, 14.372], [6.619, 6.899, 5.649], [8.675, 2.511, 10.443], [10.222, 2.383, 10.042], [5.942, 8.129, 12.999], [3.594, 10.123, 8.072], [2.75, 7.057, 5.812], [7.473, 6.62, 11.071], [5.8, 5.086, 9.911], [4.969, 2.549, 15.471], [6.418, 1.572, 5.072], [9.166, 7.465, 5.217], [2.684, 1.352, 15.697], [3.431, 10.082, 6.466], [10.021, 4.987, 5.707], [7.791, 7.989, 5.932], [2.642, 0.963, 6.102], [6.151, 4.342, 5.098], [6.517, 0.387, 7.416], [2.944, 7.606, 11.497], [8.621, 1.953, 11.955], [2.872, 9.946, 9.533], [4.33, 1.879, 10.586], [9.66, 3.036, 7.627], [7.39, 5.352, 10.008], [9.029, 7.041, 8.378], [10.364, 6.546, 5.847], [6.956, 3.012, 5.641], [6.589, 1.735, 8.302], [8.534, 3.008, 5.245], [9.867, 3.431, 6.052], [8.102, 4.03, 10.565], [6.106, 9.466, 13.98], [7.341, 9.453, 5.379], [5.979, 7.268, 23.922], [8.372, 9.017, 21.915], [3.172, 0.267, 23.869], [5.144, 5.455, 19.591], [5.65, 2.018, 22.111], [9.788, 0.264, 22.4], [5.979, 0.268, 23.922], [3.122, 9.019, 21.912], [3.329, 6.933, 16.774], [8.968, 9.74, 15.684], [8.084, 1.696, 18.546], [3.296, 2.008, 19.596], [0.702, 3.731, 18.68], [7.123, 9.017, 23.499], [4.412, 3.652, 20.294], [6.588, 1.958, 19.888], [4.537, 7.268, 22.395], [1.526, 5.44, 19.301], [3.686, 9.051, 19.656], [1.208, 1.81, 19.44], [4.031, 5.654, 18.005], [5.65, 5.517, 22.11], [3.121, 2.019, 21.913], [0.73, 0.264, 23.925], [3.121, 5.521, 21.913], [6.81, 6.521, 18.724], [8.42, 3.768, 23.874], [8.4, 5.322, 19.775], [1.875, 5.515, 23.5], [5.979, 3.769, 23.924], [0.4, 9.016, 22.112], [7.281, 2.377, 14.049], [7.124, 5.517, 23.5], [1.874, 2.015, 23.5], [5.11, 6.883, 15.814], [7.124, 2.017, 23.5], [0.729, 3.766, 23.928], [3.17, 3.767, 23.868], [9.391, 7.261, 20.193], [6.897, 1.174, 16.221], [8.371, 2.019, 21.916], [0.98, 0.432, 15.047], [6.509, 9.024, 15.483], [3.171, 7.268, 23.871], [9.787, 7.265, 22.4], [4.538, 3.768, 22.396], [4.565, 8.61, 17.733], [2.121, 0.618, 13.365], [4.546, 7.292, 20.259], [0.492, 6.985, 18.856], [0.399, 5.515, 22.113], [6.832, 4.101, 19.789], [7.326, 3.841, 16.269], [2.711, 3.267, 18.133], [0.399, 2.016, 22.115], [0.868, 10.488, 18.499], [9.729, 3.878, 20.224], [4.345, 0.295, 20.373], [0.731, 7.265, 23.925], [1.876, 9.014, 23.499], [9.787, 3.765, 22.401], [2.903, 5.689, 15.337], [8.42, 7.268, 23.875], [8.42, 0.266, 23.873], [7.034, 0.094, 20.336], [8.374, 9.251, 19.854], [4.539, 0.269, 22.397], [6.523, 7.728, 16.956], [5.649, 9.018, 22.109], [10.226, 1.033, 17.059], [8.371, 5.52, 21.915], [3.212, 3.285, 13.746], [0.546, 3.789, 16.67], [1.775, 8.568, 19.272], [9.748, 0.982, 13.975], [1.06, 7.051, 16.859], [4.077, 3.421, 11.078], [2.934, 0.22, 18.372], [3.196, 7.765, 13.062], [7.391, 9.451, 17.97], [4.408, 6.118, 13.725], [9.911, 10.408, 20.079], [3.712, 1.539, 13.638], [9.207, 4.778, 15.896], [1.294, 9.608, 16.509], [8.348, 0.48, 17.165], [9.61, 5.446, 18.168], [4.578, 0.488, 16.739], [9.2, 9.527, 13.205], [5.183, 1.772, 18.479], [9.568, 3.629, 14.085], [2.683, 3.614, 15.992], [0.287, 8.952, 14.289], [8.514, 7.744, 13.192], [8.633, 7.088, 16.16], [10.147, 8.292, 16.105]]}, "structure_after_r2SCAN": {"cell_angstrom": [10.5, 10.5, 29.0], "elements": "Si Si O O Si O Si O O O O O Si O O O Si O O O O Si O O Si O O O O O Si O O O O O O Si O O Si O O O Si O O O O O O Si O Si O O O Si O Si Si O Si Si Si Si Si O Si O Si O O O O Hf O Hf O O Hf O O Hf Hf Hf O Hf Hf O Hf O O O O O O O O Hf Hf O O O Hf Hf O Hf O O O O O Hf O O Hf Hf O O O Hf O O O O O Hf O O O Hf Hf O O O O Hf Hf Hf O O O O O O O O O O O O Y O Nb Y O Nb O Y Nb O O Y O O O Nb", "tags": "111011001010100101001111001110011000111011100111001000000111101000000110222122221111121121111222212122212212221121122211112111211122212211212121111111111111111111111111", "positions_angstrom": [[0.455, 8.386, 10.391], [7.371, 6.589, 12.623], [9.664, 7.727, 9.71], [8.092, 8.083, 7.539], [0.34, 3.216, 8.787], [10.199, 9.231, 11.639], [3.524, 4.917, 7.565], [3.116, 3.634, 6.62], [1.328, 9.426, 9.496], [4.098, 6.416, 5.073], [4.921, 1.02, 11.889], [0.769, 2.7, 5.644], [9.052, 1.921, 13.466], [2.774, 8.664, 6.043], [2.64, 6.227, 7.206], [7.732, 1.58, 9.443], [5.498, 5.743, 5.705], [0.604, 4.692, 9.196], [1.29, 6.825, 5.117], [4.812, 10.078, 5.637], [1.497, 7.363, 11.113], [4.375, 4.702, 10.312], [6.735, 5.282, 13.255], [3.058, 0.834, 10.256], [6.309, 0.128, 5.831], [5.06, 5.32, 7.212], [3.626, 8.685, 10.456], [3.928, 5.991, 11.244], [3.383, 4.598, 9.1], [6.863, 2.955, 7.274], [2.055, 2.389, 6.6], [5.224, 1.901, 9.192], [7.634, 9.74, 13.366], [10.346, 6.828, 7.458], [1.585, 2.335, 8.158], [8.13, 5.674, 8.552], [10.263, 8.136, 17.92], [6.999, 2.191, 15.613], [5.1, 10.052, 14.265], [6.619, 6.899, 5.649], [8.739, 2.356, 10.446], [10.26, 2.256, 9.991], [6.161, 7.71, 13.08], [3.594, 10.123, 8.072], [2.75, 7.057, 5.812], [7.582, 6.448, 11.035], [5.904, 4.874, 9.88], [5.396, 2.115, 15.791], [6.418, 1.572, 5.072], [9.166, 7.465, 5.217], [3.04, 0.698, 15.608], [3.431, 10.082, 6.466], [10.021, 4.987, 5.707], [7.791, 7.989, 5.932], [2.642, 0.963, 6.102], [6.151, 4.342, 5.098], [6.517, 0.387, 7.416], [3.092, 7.483, 11.459], [8.745, 1.665, 11.92], [2.906, 9.878, 9.53], [4.353, 1.781, 10.537], [9.66, 3.036, 7.627], [7.488, 5.189, 9.978], [9.029, 7.041, 8.378], [10.364, 6.546, 5.847], [6.956, 3.012, 5.641], [6.589, 1.735, 8.302], [8.534, 3.008, 5.245], [9.867, 3.431, 6.052], [8.208, 3.892, 10.588], [6.344, 9.022, 14.054], [7.341, 9.453, 5.379], [6.381, 6.398, 23.839], [8.773, 8.147, 21.831], [3.574, -0.603, 23.786], [5.552, 4.602, 19.432], [6.052, 1.148, 22.028], [10.19, -0.606, 22.317], [6.38, -0.602, 23.839], [3.524, 8.148, 21.829], [3.867, 6.186, 16.743], [9.219, 9.06, 15.568], [8.549, 0.845, 18.578], [3.709, 1.168, 19.552], [1.178, 2.965, 18.574], [7.525, 8.147, 23.416], [4.814, 2.837, 20.22], [7.06, 1.109, 19.868], [4.939, 6.397, 22.312], [1.984, 4.734, 19.117], [4.046, 8.201, 19.576], [1.605, 1.023, 19.4], [4.514, 4.69, 17.764], [6.052, 4.647, 22.027], [3.523, 1.148, 21.83], [1.132, -0.606, 23.842], [3.523, 4.65, 21.83], [7.204, 5.771, 18.6], [8.822, 2.898, 23.791], [8.82, 4.495, 19.682], [2.277, 4.644, 23.417], [6.381, 2.898, 23.84], [0.802, 8.146, 22.029], [7.541, 1.986, 14.107], [7.526, 4.646, 23.417], [2.276, 1.145, 23.417], [5.584, 6.223, 15.745], [7.526, 1.146, 23.417], [1.131, 2.895, 23.845], [3.572, 2.897, 23.785], [9.795, 6.442, 20.102], [7.331, 0.633, 16.203], [8.773, 1.148, 21.832], [1.254, -0.063, 15.06], [6.54, 8.612, 15.615], [3.573, 6.398, 23.788], [10.189, 6.395, 22.317], [4.94, 2.898, 22.313], [4.862, 7.781, 17.731], [2.187, 0.093, 13.251], [4.898, 6.395, 20.158], [0.858, 6.224, 18.707], [0.801, 4.645, 22.03], [7.242, 3.296, 19.69], [7.872, 3.282, 16.391], [3.137, 2.444, 18.114], [0.8, 1.146, 22.032], [1.256, 9.74, 18.452], [10.161, 3.079, 20.124], [4.713, -0.584, 20.305], [1.133, 6.395, 23.842], [2.278, 8.144, 23.416], [10.189, 2.895, 22.318], [3.318, 5.12, 15.2], [8.822, 6.398, 23.792], [8.822, -0.604, 23.79], [7.43, -0.765, 20.321], [8.785, 8.435, 19.765], [4.94, -0.601, 22.314], [7.07, 6.994, 16.848], [6.051, 8.148, 22.026], [10.585, 0.341, 17.006], [8.773, 4.649, 21.832], [3.505, 2.618, 13.785], [1.055, 3.071, 16.584], [2.12, 7.805, 19.173], [9.944, 0.545, 14.003], [1.369, 6.326, 16.695], [4.148, 3.306, 11.114], [3.314, -0.552, 18.289], [3.411, 7.576, 13.025], [7.788, 8.697, 17.907], [4.63, 5.834, 13.554], [10.318, 9.583, 20.055], [3.838, 0.89, 13.447], [9.749, 4.188, 15.851], [1.626, 8.962, 16.417], [8.706, -0.247, 17.067], [10.041, 4.676, 18.094], [4.979, -0.155, 16.652], [9.414, 9.1, 13.289], [5.63, 0.923, 18.498], [9.884, 3.17, 13.996], [3.314, 3.013, 15.993], [0.6, 8.452, 14.23], [8.735, 7.308, 13.221], [8.975, 6.462, 16.098], [10.612, 7.663, 15.974]]}, "run_times": ["melt and quench of 2 cells with the learned potential PET-MAD, 64 runs (168 atoms): 2,430 to 6,181 s each on 4 vCPUs (AMD EPYC, Intel Xeon).", "r²SCAN relaxation, 128 runs (168 atoms): 105 to 1,023 s each on 16 vCPUs (AMD EPYC, Intel Xeon).", "HSE06 single point, 4 runs (168 atoms): 433 to 1,474 s each on 16 vCPUs (AMD EPYC, Intel Xeon)."]}